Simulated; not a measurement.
{"reaction": "[Co(C₂H₅O₇P₂)(H₂O)₃] ⇌ [Co(C₂H₄O₇P₂)(H₂O)₃]⁻ + H⁺", "what": "Loss of a proton from Co(III) with 1 × 1-hydroxyethane-1,1-diphosphonate, at a net charge of 0", "ligand": {"name": "1-hydroxyethane-1,1-diphosphonate", "as_a_neutral_molecule": "C₂H₈O₇P₂", "SMILES_without_its_movable_protons,_and_with_its_donors_numbered": "[O-:1]P([O-:2])(=[O:3])C(C)([O-:7])P([O-:4])([O-:5])=[O:6]"}, "about": "An equilibrium in water at 25 °C and infinite dilution, of the sort that decides what wet etches, cleans and polishes dissolve and keep in solution. A complex here has one central atom, and is given in its lowest form found, with whatever number of bound waters that has. Ions and ligands are crossed to fill series, so many of these species would really precipitate, polymerise or react further, or form too slowly to be seen, and none of that is considered.", "series": ["Loss of a proton from M(III) with 1 × 1-hydroxyethane-1,1-diphosphonate, at a net charge of 0", "Loss of a proton from Co(III) with 1 × L, at a net charge of 0", "Loss of a proton from Co(III) with n × 1-hydroxyethane-1,1-diphosphonate, at a net charge of +2 − 2n", "Loss of a proton from Co(III) with 1 × 1-hydroxyethane-1,1-diphosphonate, at a net charge of q"], "method": {"solvent": "There are two models of the water, both inside a continuum. The fuller one gives each solute 12 explicit outer waters, beyond any that are bound to its centre. The other has no outer waters. The continuum has no hydrogen bonds, and hydrates small or highly charged ions too weakly, so without outer waters a reaction that neutralises charge is often too favourable by many powers of ten.", "structures": "The learned potential OrbMol-v2, with a cheap continuum and corrections from DFT, searched the number of bound waters, the donors, the protons' places, the shape and the conformation. The lowest forms were then relaxed in B3LYP-D4 by PySCF, in C-PCM water with SMD's radii, with def2-SVP on H to F, def2-TZVP on heavier atoms (less the main groups' f functions), and diffuse functions on N, chalcogens and halogens. They were ranked by their free energy in ωB97M-V, the main method, less 8 kJ/mol for each bound water, which is our estimate of its gain from outer waters. The lowest was given outer waters, as were any close second and any likely form with one or two more bound waters, which may last only among outer ones. The lowest of those was then taken, by that method and the potential's vibrations, or by DFT's own where those were in doubt. It's used in every method. The model with no outer waters uses the form from which that cluster was begun, which needn't be its own lowest. Except under its clusters, a species is described below as it is with no outer waters.", "outer_waters": "The learned potential searched about 250 arrangements of the outer waters on that form, and B3LYP-D4 relaxed the whole of the likeliest cluster in which the solute keeps its protons and ligands. Its vibrations are from one-sided differences of DFT's forces, less the potential's estimate of their anharmonic error. A solute X has the chemical potential of X(H₂O)₁₂, less that of (H₂O)₁₂ at a twelfth of the liquid's concentration. One minimum so stands for the liquid's many arrangements. Bound waters may come off as it relaxes, which leaves more than 12 outer ones, and those further ones are subtracted at water's own chemical potential. The solute's conformation isn't searched again among the waters, so it may keep an inner hydrogen bond that they would really open. A free ligand, or an ion with only water's ligands, usually has the mean of two or three independent searches. Any CCSD(T) value with outer waters is ωB97M-V's, plus what CCSD(T) changes in the reaction without them, in which each proton is for this counted as H₃O⁺ less H₂O. There is none if a species has another form among the waters.", "free_energies": "All methods share the terms for nuclear motion: a rigid rotor with B3LYP-D4's unscaled harmonic vibrations, from differences of its forces, with Grimme's free-rotor entropy for modes under about 100 cm⁻¹. Small imaginary wavenumbers, which waters' nearly free turns often give, count as real. The terms include the spin's multiplicity and the symmetry number, which for a complex and its clusters is that of its donors on the nearest ideal polyhedron, halved if it's chiral and its ligand isn't. A linear complex has the whole molecule's, if that is larger. Other forms, conformers and orbital degeneracy aren't counted. Solutes are at 1 mol/L, and water is the pure liquid.", "stand_ins": "So it searched again, with a closed-shell element standing in for the centre, for the forms of [Co(C₂H₅O₇P₂)(H₂O)₃], and for the forms and outer waters of [Co(C₂H₄O₇P₂)(H₂O)₃]⁻. DFT relaxed both results with the real element, and the second was taken if it was clearly lower or a new form.", "energies": "Final energies are single points by PySCF, in the def2-TZVPD basis with density fitting, in SMD's continuum of water at 25 °C, with SMD18's radii for Br and I and at least 2 Å for each metal. Elements past Kr have def2's scalar-relativistic core potentials, and there is no other relativity, no spin–orbit coupling and no counterpoise correction. The second continuum is C-PCM, with 1.2 times the van der Waals radii (1.32 Å for H, and at least 2.4 Å for metals) and no surface tensions. The values in a vacuum are on the same structures. There most ions with two or more negative charges don't bind their last electrons, which only the basis holds in. Open shells are unrestricted. Several fillings of the centre's open shell were tried where its levels lie close.", "water": "With outer waters, a water molecule's chemical potential is the step from (H₂O)₁₂ to (H₂O)₁₃, by the means of about 16 searches of each. Without them, it's that of one molecule in the continuum, at 55.34 mol/L.", "protons": "With outer waters, the proton's chemical potential is calculated, as the step from (H₂O)₁₂ to H⁺(H₂O)₁₂. Without them it isn't calculated: its hydration free energy is −1112.5 kJ/mol, which Tissandier and colleagues derived from measurements (as given by Kelly, Cramer and Truhlar, J. Phys. Chem. B 111, 408).", "properties": "Charges, spins and Wiberg's bond orders are of ωB97M-V's orbitals in SMD, in intrinsic atomic orbitals that are built on the free atoms' Hartree–Fock orbitals. The frontier levels are that calculation's too, where the lowest empty one is often a diffuse state, and the dipole is about the centre of mass.", "tests": "Of 464 species that were searched again with twice the starts, 13 came out over 14 kJ/mol lower with outer waters, which is 2.5 powers of ten in a constant, and 13 as much higher. The largest fall was 25 kJ/mol. Of 925 searches of outer waters on ions that had several, 1 ended over 25 kJ/mol above their middle one, or the lower of two. Such a stray is left out, but wouldn't be noticed in a complex with a ligand, which nearly always has only one. In 189 reactions with no outer waters, ωB97M-V/def2-QZVPPD was 2.9 kJ/mol from the main method on average (4.2% of their free energies' mean size). In 189 reactions with no outer waters, ωB97M-V by Psi4 was 0.9 kJ/mol from the main method on average (1.3% of their free energies' mean size).", "runs": "The runs below include those on rival forms, whose warnings needn't apply to the forms that are used."}, "doubts": ["Some of these results are doubtful; see the notes after them."], "results": [{"model": "with 12 outer waters", "equation": "[Co(C₂H₅O₇P₂)(H₂O)₃] ⇌ [Co(C₂H₄O₇P₂)(H₂O)₃]⁻ + H⁺", "known_error": "Against 183 pKa values of complexes and oxoacids that were measured, or follow from measured constants, ωB97M-V's values with 12 outer waters were 1.6 powers of ten off on average (26% of their mean size), with a mean error of −0.3. The other methods' average misses were: PBE0-D3(BJ) 2.2, r²SCAN-D4 2.6, CCSD(T) 2.1 (on 81). Between like-charged cases that differ only in the ion or the ligand, the 1548 changes were off by 55% of their measured mean size, and 90% of the 1221 of a power of ten or more had the right sign. Within one oxidation state, the 563 changes were off by 80% of their measured mean size, and 85% of the 362 of a power of ten or more had the right sign. The check of ωB97M-V, whose marks were 2 powers of ten, 50% and 85%, was missed. For the 50 with this case's charges, the mean error was −1.0, with a standard deviation of 2.2. For the 4 with this ligand, the mean error was +0.4. Too few have this ion to give an error for those.", "scatter": "Independent searches of one solute's outer waters scatter by about 6 kJ/mol, which here is a standard deviation of about 1.4 in the value.", "pKa": {"ωB97M-V": 0.0, "PBE0-D3(BJ)": -0.5, "r²SCAN-D4": 1.5}, "agreement": "The 3 methods differ in sign, and span 2.0. They share the structures and the model of the water, whose errors aren't in that spread."}, {"model": "with no outer waters", "equation": "[Co(C₂H₅O₇P₂)(H₂O)₃] ⇌ [Co(C₂H₄O₇P₂)(H₂O)₃]⁻ + H⁺", "known_error": "Against 184 pKa values of complexes and oxoacids that were measured, or follow from measured constants, ωB97M-V's values with no outer waters were 3.7 powers of ten off on average (61% of their mean size), with a mean error of −1.6. The other methods' average misses were: PBE0-D3(BJ) 3.7, r²SCAN-D4 3.6, LC-ωPBE-D3(BJ) 3.8, CCSD(T) 4.3 (on 98). Between like-charged cases that differ only in the ion or the ligand, the 1583 changes were off by 91% of their measured mean size, and 87% of the 1256 of a power of ten or more had the right sign. Within one oxidation state, the 564 changes were off by 118% of their measured mean size, and 85% of the 363 of a power of ten or more had the right sign. The check of ωB97M-V, whose marks were 2 powers of ten, 50% and 85%, was missed. For the 51 with this case's charges, the mean error was −1.4, with a standard deviation of 3.9. For the 4 with this ligand, the mean error was +0.4. Too few have this ion to give an error for those.", "pKa": {"ωB97M-V": -0.4, "PBE0-D3(BJ)": 2.6, "r²SCAN-D4": 2.3, "LC-ωPBE-D3(BJ)": 2.4}, "agreement": "The 4 methods differ in sign, and span 3.0. They share the structures and the model of the water, whose errors aren't in that spread.", "in_another_continuum": {"ωB97M-V in C-PCM": 1.5}}], "free_energy's_parts_kJ_per_mol": {"ωB97M-V energy in a vacuum": 1347.8, "ωB97M-V SMD solvation": -188.5, "the protons' cited hydration": -1112.5, "B3LYP-D4 nuclear motion, with spin and symmetry": -49.0, "total with no outer waters": -2.3, "ωB97M-V change to the model with outer waters": 2.5, "total with 12 outer waters": 0.2}, "species": [{"species": "[Co(C₂H₅O₇P₂)(H₂O)₃]", "spin": "quintet", "spins_tried": ["singlet", "quintet"], "ωB97M-V_⟨S²⟩": 6.011, "coordination_number": 6, "shape": "octahedral", "opposite_each_other": ["H₂O and alcohol O of C₂H₅O₇P₂", "H₂O and phosphoryl O of C₂H₅O₇P₂", "H₂O and phosphoryl O of C₂H₅O₇P₂"], "bonds_to_the_centre": [{"donor": "alcohol O of C₂H₅O₇P₂", "B3LYP-D4_lengths_Å": [2.074], "ωB97M-V_bond_orders": [0.2]}, {"donor": "phosphoryl O of C₂H₅O₇P₂", "B3LYP-D4_lengths_Å": [2.09, 2.097], "ωB97M-V_bond_orders": [0.17, 0.18]}, {"donor": "H₂O", "B3LYP-D4_lengths_Å": [2.112, 2.117, 2.117], "ωB97M-V_bond_orders": [0.16, 0.16, 0.16]}], "ωB97M-V_charges_e": {"Co": 1.43, "C₂H₅O₇P₂": -1.7, "H₂O, on average": 0.09}, "ωB97M-V_spin_on_the_centre": 2.8, "the_ligands'_movable_protons_are_on": {"phosphoryl O": 2}, "most_positive_proton": {"on": "O", "ωB97M-V_charge_e": 0.44, "B3LYP-D4_bond_length_Å": 0.974}, "ωB97M-V_levels_eV": {"highest filled": -9.551, "lowest empty": -2.304}, "ωB97M-V_dipole_D": 22.3, "ωB97M-V_SMD_solvation_energy_kJ_per_mol": -260.0, "B3LYP-D4_zero_point_energy_kJ_per_mol": 442.1, "symmetry_number": 1, "searched": {"relaxations by the learned potential": 812, "constitutions ranked by DFT": 96, "forms that DFT began to relax": 27}, "other_forms": [{"form": "[Co(C₂H₅O₇P₂)(H₂O)₄]", "spin": "quintet", "shape": "octahedral", "donors": {"phosphoryl O of C₂H₅O₇P₂": 2, "H₂O": 4}, "the_ligands'_movable_protons_are_on": {"phosphoryl O": 2}, "free_energy_above_it_with_no_outer_waters_kJ_per_mol": {"ωB97M-V": 5.4, "PBE0-D3(BJ)": 11.3, "r²SCAN-D4": 28.1, "LC-ωPBE-D3(BJ)": 9.9}}, {"form": "[Co(C₂H₅O₇P₂)(H₂O)₃]", "spin": "singlet", "shape": "octahedral", "donors": {"phosphoryl O of C₂H₅O₇P₂": 2, "alcohol O of C₂H₅O₇P₂": 1, "H₂O": 3}, "the_ligands'_movable_protons_are_on": {"phosphoryl O": 2}, "free_energy_above_it_with_no_outer_waters_kJ_per_mol": {"ωB97M-V": 8.8, "PBE0-D3(BJ)": 38.0, "r²SCAN-D4": -15.1, "LC-ωPBE-D3(BJ)": 4.1}}], "B3LYP-D4_harmonic_wavenumbers_cm⁻¹": "52 72 76 110 112 118 124 131 136 147 156 161 172 183 194 207 226 235 245 254 283 297 304 334 340 351 373 381 399 402 410 424 427 445 467 479 527 548 560 568 582 599 700 844 865 940 1001 1010 1033 1043 1102 1164 1205 1248 1252 1376 1425 1427 1581 1582 1585 3043 3133 3138 3143 3732 3748 3749 3751 3825 3825 3826", "B3LYP-D4_atoms_Å": "Co 0.000 0.000 0.000; O 0.447 -0.600 1.951; P 1.930 -0.732 2.223; O 2.294 -2.224 2.656; O 2.593 0.187 3.197; C 2.718 -0.538 0.477; C 4.098 -1.156 0.340; O 1.797 -0.954 -0.399; P 2.721 1.401 0.206; O 1.230 1.685 0.213; O 3.515 1.723 -1.006; O 3.445 1.990 1.490; H 4.502 -0.948 -0.662; H 4.787 -0.749 1.092; H 4.032 -2.246 0.473; O -1.703 1.107 0.598; O -1.171 -1.746 -0.255; O -0.341 0.436 -2.038; H -2.498 0.587 0.803; H -1.154 -2.346 0.508; H -1.228 0.758 -2.268; H 1.810 -2.918 2.173; H 3.164 1.507 2.322; H -1.995 1.796 -0.021; H 0.279 1.081 -2.416; H -2.110 -1.613 -0.462", "forms_compared_with_outer_waters": {"about": "Each is from its own search, and as DFT left it. Their free energies are by ωB97M-V and the learned potential's vibrations, and are unsure by about 10 kJ/mol. ", "forms": [{"form": "[Co(C₂H₅O₇P₂)(H₂O)₃]", "spin": "quintet", "shape": "octahedral", "donors": {"phosphoryl O of C₂H₅O₇P₂": 2, "alcohol O of C₂H₅O₇P₂": 1, "H₂O": 3}, "the_ligands'_movable_protons_are_on": {"phosphoryl O": 2}, "free_energy_kJ_per_mol": 0}, {"form": "[Co(C₂H₅O₇P₂)(H₂O)₃]", "spin": "singlet", "shape": "octahedral", "donors": {"phosphoryl O of C₂H₅O₇P₂": 2, "alcohol O of C₂H₅O₇P₂": 1, "H₂O": 3}, "the_ligands'_movable_protons_are_on": {"phosphoryl O": 2}, "free_energy_kJ_per_mol": 1}, {"form": "[Co(C₂H₅O₇P₂)(H₂O)₄]", "spin": "quintet", "shape": "octahedral", "donors": {"phosphoryl O of C₂H₅O₇P₂": 2, "H₂O": 4}, "the_ligands'_movable_protons_are_on": {"phosphoryl O": 2}, "free_energy_kJ_per_mol": 26}]}, "its_clusters_with_outer_waters": [{"hydrogen_bonds_given_to_the_outer_waters": 7, "hydrogen_bonds_taken_from_them": 6, "ωB97M-V_charge_on_them_e": 0.23, "B3LYP-D4_bonds_to_the_centre_Å": {"alcohol O of C₂H₅O₇P₂": [2.037], "phosphoryl O of C₂H₅O₇P₂": [2.117, 2.122], "H₂O": [2.086, 2.098, 2.111]}, "ωB97M-V_chemical_potential_less_that_with_no_outer_waters_kJ_per_mol": -40.5}], "the_first_cluster's_B3LYP-D4_atoms_Å": "Co 0.000 0.000 0.000; O 0.583 -0.429 1.995; P 2.003 -0.973 2.139; O 2.006 -2.494 2.477; O 2.944 -0.220 3.025; C 2.658 -0.877 0.316; C 3.896 -1.724 0.083; O 1.588 -1.201 -0.432; P 2.915 0.993 0.002; O 1.486 1.507 0.036; O 3.679 1.187 -1.265; O 3.779 1.525 1.221; H 4.224 -1.619 -0.961; H 4.715 -1.411 0.745; H 3.668 -2.782 0.276; O -1.460 1.317 0.769; O -1.567 -1.393 -0.082; O -0.337 0.300 -2.037; H -2.324 1.245 0.330; H -1.793 -1.932 0.717; H -1.048 0.949 -2.282; H 1.304 -3.112 1.983; H 3.545 1.057 2.076; H -1.172 2.253 0.716; H 0.484 0.565 -2.536; H -2.388 -0.926 -0.352; O -2.275 4.146 -0.929; H -3.045 3.818 -0.408; H -1.508 4.080 -0.323; O 0.463 2.271 3.199; H -0.203 2.208 3.900; H 0.473 1.383 2.789; O -4.509 2.962 0.248; H -4.344 2.041 -0.042; H -4.539 2.917 1.216; O -2.324 2.006 -2.593; H -2.261 2.842 -2.055; H -2.495 2.275 -3.508; O 0.782 -3.662 -1.347; H 0.089 -3.314 -1.953; H 1.277 -2.849 -1.113; O 0.351 -4.009 1.358; H -0.545 -3.689 1.620; H 0.398 -3.921 0.372; O -0.012 3.676 0.806; H 0.083 3.427 1.752; H 0.648 3.088 0.376; O 1.924 0.894 -3.369; H 1.871 1.731 -3.854; H 2.608 1.042 -2.671; O -3.654 0.394 -0.834; H -3.326 0.867 -1.636; H -4.496 -0.017 -1.082; O -2.031 -2.893 2.115; H -1.907 -2.242 2.855; H -2.871 -3.349 2.274; O -1.347 -0.958 3.864; H -1.971 -0.216 3.871; H -0.634 -0.687 3.238; O -0.919 -2.256 -3.114; H -1.866 -2.410 -2.978; H -0.759 -1.360 -2.740"}, {"species": "[Co(C₂H₄O₇P₂)(H₂O)₃]⁻", "spin": "quintet", "spins_tried": ["singlet", "quintet"], "ωB97M-V_⟨S²⟩": 6.01, "coordination_number": 6, "shape": "octahedral", "opposite_each_other": ["H₂O and alcohol O of C₂H₄O₇P₂", "H₂O and phosphoryl O of C₂H₄O₇P₂", "H₂O and phosphoryl O of C₂H₄O₇P₂"], "bonds_to_the_centre": [{"donor": "phosphoryl O of C₂H₄O₇P₂", "B3LYP-D4_lengths_Å": [2.065, 2.083], "ωB97M-V_bond_orders": [0.19, 0.19]}, {"donor": "alcohol O of C₂H₄O₇P₂", "B3LYP-D4_lengths_Å": [2.103], "ωB97M-V_bond_orders": [0.18]}, {"donor": "H₂O", "B3LYP-D4_lengths_Å": [2.137, 2.139, 2.147], "ωB97M-V_bond_orders": [0.15, 0.15, 0.14]}], "ωB97M-V_charges_e": {"Co": 1.42, "C₂H₄O₇P₂": -2.67, "H₂O, on average": 0.08}, "ωB97M-V_spin_on_the_centre": 2.79, "the_ligands'_movable_protons_are_on": {"phosphoryl O": 1}, "most_positive_proton": {"on": "O", "ωB97M-V_charge_e": 0.433, "B3LYP-D4_bond_length_Å": 0.971}, "ωB97M-V_levels_eV": {"highest filled": -8.575, "lowest empty": -1.577}, "ωB97M-V_dipole_D": 21.85, "ωB97M-V_SMD_solvation_energy_kJ_per_mol": -448.6, "B3LYP-D4_zero_point_energy_kJ_per_mol": 411.3, "symmetry_number": 1, "searched": {"relaxations by the learned potential": 1176, "constitutions ranked by DFT": 128, "forms that DFT began to relax": 36}, "other_forms": [{"form": "[Co(C₂H₄O₇P₂)(H₂O)₂]⁻", "spin": "quintet", "shape": "trigonal bipyramidal", "donors": {"phosphoryl O of C₂H₄O₇P₂": 2, "alcohol O of C₂H₄O₇P₂": 1, "H₂O": 2}, "the_ligands'_movable_protons_are_on": {"phosphoryl O": 1}, "free_energy_above_it_with_no_outer_waters_kJ_per_mol": {"ωB97M-V": 16.4, "PBE0-D3(BJ)": 11.2, "r²SCAN-D4": 17.0, "LC-ωPBE-D3(BJ)": 10.1}}, {"form": "[Co(C₂H₅O₇P₂)(OH)(H₂O)₃]⁻", "spin": "singlet", "shape": "octahedral", "donors": {"phosphoryl O of C₂H₅O₇P₂": 2, "H₂O": 3, "OH": 1}, "the_ligands'_movable_protons_are_on": {"alcohol O": 1, "phosphoryl O": 1}, "free_energy_above_it_with_no_outer_waters_kJ_per_mol": {"ωB97M-V": 33.4, "PBE0-D3(BJ)": 59.6, "r²SCAN-D4": -3.1, "LC-ωPBE-D3(BJ)": 31.0}}, {"form": "[Co(C₂H₄O₇P₂)(H₂O)₄]⁻", "spin": "singlet", "shape": "octahedral", "donors": {"alcohol O of C₂H₄O₇P₂": 1, "phosphoryl O of C₂H₄O₇P₂": 1, "H₂O": 4}, "the_ligands'_movable_protons_are_on": {"phosphoryl O": 1}, "free_energy_above_it_with_no_outer_waters_kJ_per_mol": {"ωB97M-V": 36.5, "PBE0-D3(BJ)": 57.3, "r²SCAN-D4": -7.9, "LC-ωPBE-D3(BJ)": 30.4}}, {"form": "[Co(C₂H₄O₇P₂)(H₂O)₄]⁻", "spin": "singlet", "shape": "octahedral", "donors": {"phosphoryl O of C₂H₄O₇P₂": 2, "H₂O": 4}, "the_ligands'_movable_protons_are_on": {"alcohol O": 1}, "free_energy_above_it_with_no_outer_waters_kJ_per_mol": {"ωB97M-V": 39.5, "PBE0-D3(BJ)": 62.5, "r²SCAN-D4": -3.0, "LC-ωPBE-D3(BJ)": 34.8}}], "B3LYP-D4_harmonic_wavenumbers_cm⁻¹": "42 56 76 103 108 113 118 125 132 149 157 172 182 187 192 209 220 236 238 260 273 288 289 312 328 367 383 397 405 413 427 444 464 475 488 531 539 548 552 558 626 774 857 934 959 1002 1019 1074 1124 1156 1167 1278 1297 1369 1426 1427 1576 1581 1584 2938 3035 3119 3141 3751 3752 3754 3825 3826 3829", "B3LYP-D4_atoms_Å": "Co 0.000 0.000 0.000; O -1.854 0.549 0.776; P -2.578 -0.577 1.508; O -3.842 -1.084 0.893; O -2.874 -0.176 3.022; C -1.293 -1.953 1.551; C -1.792 -3.293 2.059; O -0.650 -1.961 0.392; P 0.204 -1.229 2.820; O 0.809 -0.170 1.892; O 1.060 -2.431 3.076; O -0.545 -0.656 4.008; H -2.592 -3.662 1.397; H -0.975 -4.027 2.062; H -2.198 -3.205 3.077; O -0.828 0.145 -1.967; O 1.813 -0.696 -0.892; O 0.711 2.008 -0.271; H -2.021 -0.223 3.564; H -1.589 -0.439 -2.118; H -0.214 -0.035 -2.698; H 2.356 -0.012 -1.317; H 2.401 -1.133 -0.255; H 0.006 2.676 -0.250; H 1.339 2.283 0.416", "forms_compared_with_outer_waters": {"about": "Each is from its own search, and as DFT left it. Their free energies are by ωB97M-V and the learned potential's vibrations, and are unsure by about 10 kJ/mol. ", "forms": [{"form": "[Co(C₂H₄O₇P₂)(H₂O)₃]⁻", "spin": "quintet", "shape": "octahedral", "donors": {"phosphoryl O of C₂H₄O₇P₂": 2, "alcohol O of C₂H₄O₇P₂": 1, "H₂O": 3}, "the_ligands'_movable_protons_are_on": {"phosphoryl O": 1}, "free_energy_kJ_per_mol": 0}, {"form": "[Co(C₂H₅O₇P₂)(OH)(H₂O)₃]⁻", "spin": "singlet", "shape": "octahedral", "donors": {"phosphoryl O of C₂H₅O₇P₂": 2, "H₂O": 3, "OH": 1}, "the_ligands'_movable_protons_are_on": {"alcohol O": 1, "phosphoryl O": 1}, "free_energy_kJ_per_mol": 11}]}, "its_clusters_with_outer_waters": [{"hydrogen_bonds_given_to_the_outer_waters": 6, "hydrogen_bonds_taken_from_them": 11, "ωB97M-V_charge_on_them_e": -0.21, "B3LYP-D4_bonds_to_the_centre_Å": {"alcohol O of C₂H₄O₇P₂": [2.081], "phosphoryl O of C₂H₄O₇P₂": [2.116, 2.127], "H₂O": [2.117, 2.134, 2.142]}, "ωB97M-V_chemical_potential_less_that_with_no_outer_waters_kJ_per_mol": -45.1}], "the_first_cluster's_B3LYP-D4_atoms_Å": "Co 0.000 0.000 0.000; O -1.571 0.590 1.307; P -2.144 -0.559 2.125; O -3.526 -1.006 1.749; O -2.105 -0.260 3.680; C -0.935 -1.968 1.808; C -1.363 -3.320 2.341; O -0.604 -1.923 0.521; P 0.794 -1.347 2.696; O 1.200 -0.226 1.728; O 1.687 -2.558 2.615; O 0.388 -0.881 4.072; H -2.301 -3.626 1.853; H -0.593 -4.072 2.121; H -1.530 -3.285 3.427; O -1.387 0.289 -1.607; O 1.454 -0.874 -1.267; O 0.773 1.963 -0.315; H -1.165 -0.361 4.031; H -2.252 -0.156 -1.377; H -1.065 -0.200 -2.399; H 2.178 -0.216 -1.439; H 1.884 -1.645 -0.801; H 0.075 2.543 -0.711; H 1.010 2.342 0.566; O 3.257 1.146 -1.375; H 3.610 0.875 -0.490; H 2.473 1.685 -1.140; O -3.603 -1.144 -1.045; H -3.115 -1.971 -1.262; H -3.660 -1.137 -0.063; O 2.531 -2.959 0.042; H 2.270 -2.847 0.990; H 3.499 -2.924 0.041; O -0.234 -1.521 -3.313; H 0.547 -1.378 -2.728; H 0.094 -1.501 -4.224; O -1.787 -3.225 -1.635; H -1.313 -2.966 -0.817; H -1.294 -2.752 -2.338; O 1.542 -4.526 4.524; H 2.108 -5.239 4.197; H 1.597 -3.826 3.831; O -1.339 3.014 2.573; H -1.501 2.171 2.085; H -1.576 3.714 1.946; O 1.347 2.455 2.323; H 0.440 2.765 2.555; H 1.286 1.472 2.315; O 4.056 2.709 2.614; H 4.388 3.431 2.060; H 3.074 2.787 2.573; O -4.996 -2.602 3.446; H -5.598 -3.102 2.876; H -4.473 -2.043 2.824; O 3.901 0.297 1.163; H 2.978 0.039 1.382; H 4.048 1.121 1.681; O -1.397 3.042 -1.529; H -1.545 2.089 -1.728; H -1.259 3.466 -2.390"}], "notes_on_the_results": {"doubts": ["[Co(C₂H₅O₇P₂)(H₂O)₃]: Its C₂H₅O₇P₂ has a spin population of 1.1 in ωB97M-V, and so is largely a radical. The centre's oxidation state is only formal.", "[Co(C₂H₅O₇P₂)(H₂O)₃]: In a cluster with outer waters: Its C₂H₅O₇P₂ has a spin population of 1.1 in ωB97M-V, and so is largely a radical. The centre's oxidation state is only formal.", "[Co(C₂H₄O₇P₂)(H₂O)₃]⁻: Its C₂H₄O₇P₂ has a spin population of 1.1 in ωB97M-V, and so is largely a radical. The centre's oxidation state is only formal.", "[Co(C₂H₄O₇P₂)(H₂O)₃]⁻: In a cluster with outer waters: Its C₂H₄O₇P₂ has a spin population of 1.1 in ωB97M-V, and so is largely a radical. The centre's oxidation state is only formal."]}, "run_times": ["a search by a learned potential (OrbMol-v2, with a cheap continuum), with single points and forces by B3LYP-D4 in C-PCM water in PySCF, 4 runs (31 to 32 atoms): 1,051 to 4,292 s each on 16 vCPUs (AMD EPYC, Intel Xeon).", "relaxation of the likeliest forms by B3LYP-D4 in C-PCM water, in PySCF, 8 runs (22 to 32 atoms): 580 to 7,152 s each on 16 vCPUs (AMD EPYC, Intel Xeon).", "a search by a learned potential (OrbMol-v2, with a cheap continuum and a closed-shell stand-in for the centre), with single points and forces by B3LYP-D4 in C-PCM water in PySCF, 3 runs (31 to 32 atoms): 2,562 to 4,036 s each on 16 vCPUs (AMD EPYC).", "a search by a learned potential (OrbMol-v2, with a cheap continuum), with single points by B3LYP-D4 in C-PCM water in PySCF (3 atoms): 18 s on 8 vCPUs (AMD EPYC).", "relaxation of the likeliest forms by B3LYP-D4 in C-PCM water, in PySCF (3 atoms): 17 s on 4 vCPUs (AMD EPYC).", "vibrations by B3LYP-D4 in C-PCM water, in PySCF (3 atoms): 5 s on 4 vCPUs (AMD EPYC).", "def2-TZVPD single points in PySCF, in four functionals in SMD water, and in ωB97M-V also in C-PCM and a vacuum (3 atoms): 11 s on 4 vCPUs (AMD EPYC).", "def2-TZVPD single points in PySCF, in four functionals in SMD water, and in ωB97M-V also in C-PCM and a vacuum, 22 runs (22 to 32 atoms): 951 to 4,635 s each on 8 vCPUs (AMD EPYC, Intel Xeon).", "vibrations by B3LYP-D4 in C-PCM water, in PySCF, 6 runs (25 to 29 atoms): 979 to 1,881 s each on 32 vCPUs (AMD EPYC, Intel Xeon).", "vibrations by B3LYP-D4 in C-PCM water, in PySCF, 2 runs (22 to 26 atoms): 1,609 to 2,132 s each on 16 vCPUs (Intel Xeon).", "a search of outer waters by a learned potential (OrbMol-v2, with a cheap continuum), 5 runs (61 to 65 atoms): 794 to 1,747 s each on 32 vCPUs (AMD EPYC, Intel Xeon).", "relaxation with outer waters by B3LYP-D4 in C-PCM water, in PySCF, 7 runs (61 to 65 atoms): 1,512 to 8,283 s each on 32 vCPUs (AMD EPYC, Intel Xeon).", "def2-TZVPD single points in PySCF, in three functionals in SMD water, 2 runs (64 to 65 atoms): 1,458 to 1,813 s each on 60 vCPUs (AMD EPYC, Intel Xeon).", "def2-TZVPD single points in PySCF, in three functionals in SMD water, 3 runs (61 to 62 atoms): 1,934 to 3,391 s each on 32 vCPUs (AMD EPYC, Intel Xeon).", "vibrations with outer waters by B3LYP-D4 in C-PCM water, in PySCF, 12 runs (61 to 62 atoms): 2,859 to 6,538 s each on 32 vCPUs (AMD EPYC, Intel Xeon).", "a search of outer waters by a learned potential (OrbMol-v2, with a cheap continuum), with a closed-shell stand-in for the centre, 2 runs (61 to 64 atoms): 1,160 to 2,017 s each on 32 vCPUs (AMD EPYC, Intel Xeon)."]}